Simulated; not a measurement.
{"formula": "PaOSBr", "space_group": "R3m", "property": "refractive index and optical absorption", "method": {"name": "r²SCAN with spin–orbit coupling, by independent particles, with the shift that would give HSE06's gap without the coupling, and without excitons, local fields or phonons", "program": "dft", "known_error": "In our tests it missed 15 measured gaps of compounds of Tl, Pb or Bi by 0.4 eV on average, mostly too low, and eight refractive indices were 4% too high."}, "notes": ["Each transition is smeared by 0.1 eV, which limits how well an onset is placed.", "Local fields would lower the index and the absorption most for light polarised perpendicular to its layers. In our tests on four layered semiconductors, that index less the one within the layers was 0.2 to 0.6 too high, so a large birefringence may be half the real one, and a small one many times too small or of the wrong sign. r²SCAN misplaces the f levels of Pa, so the transitions from or to them are unreliable.", "The remaining notes are on the crystal's structure and ground state.", "Few compounds of Pa have been made, so a missing competing phase is likelier than usual.", "Where empty 5f levels set the gap, that in r²SCAN+rVV10 can be far narrower than a hybrid functional's, and we haven't tested it against measurement.", "With spin–orbit coupling a gap in r²SCAN+rVV10 is usually too narrow, so it needn't be nearer the real one than the gap without."], "structure": {"cell": {"a": 3.829, "c": 20.625}, "sites": [["Pa", "3a", 0, 0, 0], ["O", "3a", 0, 0, 0.3235], ["S", "3a", 0, 0, 0.7462], ["Br", "3a", 0, 0, 0.5598]], "relaxed_in": "r²SCAN+rVV10", "starting_structure": "a calculated one from the Alexandria database"}, "values": {"refractive_index_at_long_wavelengths": 2.55, "electronic_permittivity": 6.51, "refractive_index_at_589_nm": 2.85, "refractive_index_at_589_nm_by_polarisation": {"across c": 2.96, "along c": 2.62}, "birefringence_at_long_wavelengths": 0.217, "birefringence_at_589_nm": 0.337, "abbe_number": null, "onset_of_direct_absorption_at_1_per_μm_eV": 2.44, "onset_above_band_gap_eV": 0.22, "onset_of_direct_absorption_at_10_per_μm_eV": 2.71, "direct_absorption_at_589_nm_per_μm": 0, "efficiency_of_an_ideal_solar_cell_0.5_μm_thick_by_direct_absorption_percent": 12.1}, "ground_state": {"method": "r²SCAN+rVV10", "program": "dft", "energy_above_hull_meV_per_atom": 4, "magnetic_order": "none"}, "notes_on_the_results": {"notes": ["Every transition is moved up by 0.87 eV, which without the coupling would make the least direct gap 2.81 eV, as in HSE06. The coupling narrows r²SCAN's least direct gap by 0.38 eV, to 1.56 eV, which the shift makes 2.44 eV. It narrows r²SCAN's band gap by 0.38 eV, and the same change turns the 2.60 eV in HSE06 into 2.22 eV.", "The polarisations' onsets lie close together: their spread, from where one reaches 1 per μm to where all do, is 0.04 eV.", "Up to 9 eV, the mean ε₂, smoothed by 0.1 eV, has peaks of 7.6 at 4.0 eV and 5.2 at 7.4 eV.", "The mean index rises by 0.4708 from 656 to 486 nm, for an Abbe number of 3.9, which doesn't count, since the crystal absorbs at or near those wavelengths.", "Sunlight (AM1.5G) offers 10.3 mA/cm² above the band gap of 2.22 eV, of which a film 500 nm thick on a mirror, with no reflection at its front, absorbs 6.9 by direct transitions. With only the radiative loss of a perfect absorber with that gap, a film's efficiency would be 12.1%.", "Without the coupling, by the same functional and shift, absorption would reach 1 per μm at 2.81 eV, which is 0.21 eV above its band gap of 2.60 eV; the index at 589 nm would be 2.83; the Abbe number would be 5.3; a film's efficiency would be 6.3%."]}, "run_times": {"this_property": ["r²SCAN single point, 2 runs (4 atoms): 6 s (108 k-points) and 10 s (500 k-points) on 4 vCPUs (Intel Xeon).", "r²SCAN single point with band energies, 3 runs (4 atoms, 108 k-points): from 8 s (bands at 48 k-points) to 13 s (bands at 30 k-points) on 4 vCPUs (Intel Xeon), summing to 32 s.", "HSE06 single point with band energies (4 atoms, 108 k-points, bands at 5 k-points): 32 s on 16 vCPUs (Intel Xeon).", "r²SCAN+SOC single point with band energies (4 atoms, 108 k-points, with a search for the band edges over many further k-points): 10 s on 16 vCPUs (Intel Xeon).", "r²SCAN+SOC single point with independent-particle optics (4 atoms, 196 k-points, 42,336-point k-mesh for the optics, 60 empty bands): 14 min on 32 vCPUs (Intel Xeon).", "r²SCAN single point with independent-particle optics (4 atoms, 196 k-points, 42,336-point k-mesh for the optics, 46 bands): 76 s on 16 vCPUs (Intel Xeon).", "r²SCAN single point with independent-particle optics (4 atoms, 242 k-points, 121-point k-mesh for the optics, 46 bands, k·p interpolation between the k-points): 26 s on 4 vCPUs (Intel Xeon).", "Together these used 8.1 vCPU-hours."]}}